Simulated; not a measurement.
{"formula": "Ti2W", "space_group": "P-3m1", "property": "altermagnetism and spin splitting", "method": {"name": "r²SCAN", "program": "dft", "known_error": "Its classing of a given order agreed with a second analysis for all 137 antiferromagnets in our tests, so it is as sure as the calculated order and structure."}, "notes": ["The values leave out spin–orbit coupling."], "caution": "The crystal's structure or ground state is in some doubt; see the notes after the results.", "structure": {"cell": {"a": 4.478, "c": 2.823}, "sites": [["Ti", "2d", "1/3", "2/3", 0.2995], ["W", "1a", 0, 0, 0]], "relaxed_in": "r²SCAN", "starting_structure": "a calculated one from the Alexandria database"}, "values": {"is_altermagnet": false, "largest_spin_moment_within_a_sphere_μB": 0.44}, "ground_state": {"method": "r²SCAN", "program": "dft", "energy_above_hull_meV_per_atom": 46, "magnetic_order": "antiferromagnetic"}, "notes_on_the_results": {"notes": ["In the calculated order, spins are opposed in 2/5 of the Ti–Ti pairs at 2.82 Å and in all at 3.09 Å. The real crystal's pattern can be another.", "It isn't an altermagnet, since a translation takes one spin's atoms to the other's, which makes the two spins' bands the same at every k-point. None of the orders that were searched is one.", "The remaining notes are on the crystal's structure and ground state.", "DFT often gives a metal weak moments that the real one lacks, so this one's may not be real."]}}